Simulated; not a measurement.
{"formula": "CH2ClHgN5", "space_group": "P2_1/c", "property": "relaxed structure and formation energy", "method": {"name": "r²SCAN+rVV10", "program": "dft", "known_error": "On molecular and organic crystals with hydrogen in our tests, none with a Hubbard U, it put 14 formation energies 0.1 eV per atom below their measured enthalpies, and made volumes 5% too small, on average. Its competing phases and elements may have used any of our builds. Put on one zero, their energies agreed within 0.13 meV per atom in nine of ten, but about one magnetic run in fifty ended in another state."}, "notes": ["The values with spin–orbit coupling rest on a further run, with no atom moved. All the others leave it out.", "The hull is built from a list of measured and predicted phases of these elements, in the same method. Most of those were relaxed by a learned potential and then loosely by DFT, which in a few left the potential's cell as it was.", "The formation energy leaves out zero-point energy, which matters with so much hydrogen, and in our tests those of compounds rich in N–H bonds lay 0.06 to 0.19 eV per atom below their measured enthalpies.", "An organic compound can lie far above the hull and still keep, since its bonds change only over high barriers.", "The groups are judged by their atoms' distances, and leave out bonds to metals.", "A label such as N1 counts that element's sites, in the structure's order.", "Another structure of this formula may hold other molecules, as an isomer does, and then isn't a form of the same compound.", "The gap in r²SCAN+rVV10 is typically 20 to 30% too narrow, by our tests."], "structure": {"cell": {"a": 8.115, "b": 6.774, "c": 11.547, "beta": 131.05}, "sites": [["Hg", "4e", 0.0877, 0.2446, 0.1604], ["C", "4e", 0.4137, 0.7019, 0.0347], ["N", "4e", 0.2312, 0.6418, 0.005], ["N", "4e", 0.2953, 0.551, 0.1336], ["N", "4e", 0.4151, 0.1483, 0.32], ["N", "4e", 0.4208, 0.7071, 0.4364], ["N", "4e", 0.4968, 0.0543, 0.2635], ["H", "4e", 0.2862, 0.7123, 0.3231], ["H", "4e", 0.4326, 0.1746, 0.0324], ["Cl", "4e", 0.0579, 0.1547, 0.8894]], "relaxed_in": "r²SCAN+rVV10", "before_relaxation": {"source": "a measured one from the Crystallography Open Database", "space_group": "P2_1/c", "cell": {"a": 8.123, "b": 6.927, "c": 11.608, "beta": 131.21}, "sites": [["Hg", "4e", 0.0868, 0.2376, 0.1578], ["C", "4e", 0.4135, 0.7019, 0.0394], ["N", "4e", 0.2292, 0.6461, 0.0067], ["N", "4e", 0.2899, 0.554, 0.1348], ["N", "4e", 0.4157, 0.148, 0.3162], ["N", "4e", 0.4261, 0.7114, 0.4433], ["N", "4e", 0.4988, 0.0549, 0.2608], ["H", "4e", 0.3088, 0.6868, 0.351], ["H", "4e", 0.4484, 0.1799, 0.0266], ["Cl", "4e", 0.0575, 0.1486, 0.885]]}}, "values": {"formation_energy_eV_per_atom": -0.039, "energy_above_hull_meV_per_atom": 268, "cohesive_energy_eV_per_atom": 3.88, "band_gap_eV": 2.97, "gap_is_direct": false, "least_direct_gap_eV": 3.04, "density_g_per_cm3": 4.44, "volume_Å3_per_atom": 11.97, "magnetic_order": "none", "formation_energy_with_spin_orbit_eV_per_atom": -0.038, "band_gap_with_spin_orbit_eV": 2.98, "least_direct_gap_with_spin_orbit_eV": 3.04, "covalent_groups_of_non_metals_per_formula_unit": {"CH2N5": 1}, "dimensions_of_bonding": 3, "is_polar": false, "nearest_neighbours_Å": {"N–H": 1.01, "N–N": 1.27, "C–N": 1.33, "Hg–N": 2.11, "H–Cl": 2.32}, "neighbours": {"Hg": "5 N (2 at 2.11 and 3 at 2.82 to 3.04 Å, the nearest two 175° apart) and 3 Cl (1 at 2.85, 1 at 2.89 and 1 at 3.04 Å) [2 more N at 3.50 to 3.56 Å]", "C": "3 N (1 at 1.33 and 2 at 1.35 Å)", "N1 and N3": "1 C at 1.35 Å, 1 N at 1.36 Å (C–N–N 107°) and 1 Hg at 2.11 Å", "N2": "2 N at 1.27 and 1.36 Å (110° apart) and 1 Hg at 2.82 Å", "N4": "2 H at 1.01 and 1.02 Å (119° apart) and 1 C at 1.33 Å", "N5": "2 N at 1.27 and 1.36 Å (109° apart)", "H1 and H2": "1 N at 1.01 to 1.02 Å, facing 1 Cl at 2.32 to 2.37 Å (N–H···Cl 152 to 161°)", "Cl": "2 H at 2.32 and 2.37 Å (bonded to other atoms) and 3 Hg (1 at 2.85, 1 at 2.89 and 1 at 3.04 Å)"}, "shortest_distances_of_other_pairs_Å": {"Hg–C": 3.12}, "lowest_mixture_of_other_formulas": [{"formula": "N2", "space_group": "P4_2/mnm", "share_of_atoms": 0.45, "formation_energy_eV_per_atom": -0.047, "structure_is_from": "the Materials Project"}, {"formula": "NH4Cl", "space_group": "P-43m", "share_of_atoms": 0.3, "formation_energy_eV_per_atom": -0.706, "structure_is_from": "the Materials Project"}, {"formula": "HgCl", "space_group": "I4/mmm", "share_of_atoms": 0.1, "formation_energy_eV_per_atom": -0.738, "structure_is_from": "the Materials Project"}, {"formula": "C", "share_of_atoms": 0.1}, {"formula": "Hg", "share_of_atoms": 0.05}], "energy_above_that_mixture_meV_per_atom": 268}, "measured": ["Measured at an unlisted temperature: a = 8.123 Å, b = 6.927 Å, c = 11.608 Å and β = 131.21° (Liu et al., CrystEngComm, 2016; COD 7226507). The relaxed volume is 2.6% smaller. In the measured cell, the relaxed fractional coordinates put every atom but H within 0.07 Å of its measured place, and every H within 0.31 Å. A measured place of H is often rough, above all where it was found with X-rays, which hardly see H and put it too near the atom that it is bonded to.", "Measured: volume 12.29 Å³/atom (296 K, diffraction)."], "notes_on_the_results": {"notes": ["DFT reaches this structure both by itself and after a learned potential has taken the relaxation's first steps. No distortion of lower symmetry was looked for, except any that an order of spins or orbitals brings, so the crystal may be unstable against one.", "Through its 5 N and 3 Cl, Hg shares edges with 2 Hg, and corners with 4 Hg and 2 C. Through its 3 N, C shares corners with 2 Hg.", "The formation energy is relative to solid Hg, graphite, N₂ molecules, H₂ molecules and Cl₂ molecules.", "Another structure of this formula, in space group Pmma, lies 11 meV per atom above the crystal.", "The relaxed crystal is itself among the listed phases, and the Materials Project or the COD lists a sample in its space group.", "No moments survive from a start with parallel spins.", "The band gap is indirect, from a point near k = (0.33, 0.4, −0.08) to Γ. The least direct gap lies at Γ. Here k is in the reciprocal axes of the conventional cell."]}, "run_times": {"relaxation_and_ground_state": ["The learned potential PET-MAD, first guess at the structure, which DFT may not use (40 atoms): 30 s on 4 vCPUs (AMD EPYC).", "r²SCAN+rVV10 single point, 3 runs (40 atoms): from 8 s (18 k-points) to 20 s (24 k-points, spin-polarised) on 16 vCPUs (AMD EPYC), summing to 42 s.", "r²SCAN+rVV10 relaxation, 4 runs (40 atoms): from 14 s (18 k-points, 3 steps) to 63 s (24 k-points, 14 steps) on 16 vCPUs, summing to 2.0 min.", "r²SCAN+rVV10 single point with band energies, 2 runs (40 atoms, 24 k-points): 12 s (bands at 25 k-points) and 28 s (bands at 76 k-points) on 16 vCPUs (AMD EPYC).", "r²SCAN+rVV10+SOC single point with band energies (40 atoms, 18 k-points, bands at 15 k-points): 37 s on 16 vCPUs (AMD EPYC).", "Together these used 66 vCPU-minutes."]}}